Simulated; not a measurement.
{"formula": "Ce3Cd2As6", "space_group": "P-1", "property": "relaxed structure and formation energy", "method": {"name": "r²SCAN", "program": "dft", "known_error": "On compounds other than oxides and halides in our tests, it missed measured formation enthalpies by 0.06 eV per atom and volumes by 1.6% on average. Its competing phases and elements may have used any of our builds. Put on one zero, their energies agreed within 0.13 meV per atom in nine of ten, but about one magnetic run in fifty ended in another state."}, "notes": ["The hull is built from a list of measured and predicted phases of these elements, in the same method. Most of those were relaxed by a learned potential and then loosely by DFT, which in a few left the potential's cell as it was.", "The states at the Fermi level are averaged over about 0.1 eV.", "A label such as Ce1 counts that element's sites, in the structure's order.", "The formation energy is relative to fcc Ce, hcp Cd and black As (not its usual form).", "r²SCAN leaves the 4f electron of trivalent Ce at the Fermi level, which can make an insulator a metal. A partly filled 4f shell has several states in r²SCAN, and a calculation can end in one that is up to 0.1 eV per atom above the lowest.", "r²SCAN can give a metal moments that are too large, or that the real one lacks, and can choose the wrong order.", "The moment on Ce is the spin alone, without the orbital moment, which opposes the spin and is usually larger."], "caution": "Some of these results are doubtful; see the notes after them.", "structure": {"cell": {"a": 8.154, "b": 11.031, "c": 12.916, "alpha": 76.48, "beta": 71.67, "gamma": 79.36}, "sites": [["Ce", "2i", 0.0346, 0.2844, 0.0385], ["Ce", "2i", 0.1292, 0.7141, 0.6333], ["Ce", "2i", 0.2026, 0.2833, 0.703], ["Ce", "2i", 0.2972, 0.7159, 0.2976], ["Ce", "2i", 0.3704, 0.2862, 0.3672], ["Ce", "2i", 0.4655, 0.7152, 0.9616], ["Cd", "2i", 0.1756, 0.0011, 0.3965], ["Cd", "2i", 0.1785, 0.998, 0.8959], ["Cd", "2i", 0.3233, 0.9981, 0.6041], ["Cd", "2i", 0.3242, 0.0012, 0.1033], ["As", "2i", 0.0558, 0.1693, 0.5545], ["As", "2i", 0.0656, 0.4973, 0.8342], ["As", "2i", 0.0892, 0.5022, 0.3206], ["As", "2i", 0.1111, 0.8349, 0.1102], ["As", "2i", 0.2197, 0.1821, 0.2199], ["As", "2i", 0.2432, 0.5005, 0.0124], ["As", "2i", 0.2679, 0.5001, 0.5008], ["As", "2i", 0.2815, 0.8145, 0.7804], ["As", "2i", 0.3881, 0.1694, 0.889], ["As", "2i", 0.3972, 0.5029, 0.1658], ["As", "2i", 0.4221, 0.4983, 0.6546], ["As", "2i", 0.444, 0.8336, 0.4451]], "relaxed_in": "r²SCAN", "before_relaxation": {"source": "a measured one from the Crystallography Open Database", "space_group": "C2/m", "cell": {"a": 21.621, "b": 4.063, "c": 12.224, "beta": 100.84}, "sites": [["Ce", "4i", 0.1083, 0, 0.8686], ["Ce", "4i", 0.1092, 0, 0.2046], ["Ce", "4i", 0.109, 0, 0.5399], ["Cd", "4i", 0.2516, 0, 0.1024], ["Cd", "4i", 0.2516, 0, 0.3949], ["As", "2a", 0, 0, 0], ["As", "2d", 0, 0.5, 0.5], ["As", "4i", 0.001, 0, 0.3227], ["As", "4i", 0.3343, 0, 0.613], ["As", "4i", 0.334, 0, 0.9458], ["As", "4i", 0.3418, 0, 0.2814], ["As", "4i", 0.4992, 0, 0.849]]}}, "values": {"formation_energy_eV_per_atom": -1.016, "energy_above_hull_meV_per_atom": 16, "cohesive_energy_eV_per_atom": 3.86, "band_gap_eV": 0.0, "states_at_fermi_level_per_eV_per_atom": 0.24, "unenhanced_sommerfeld_coefficient_mJ_per_K2_per_mol_of_atoms": 0.57, "density_g_per_cm3": 6.83, "volume_Å3_per_atom": 24.19, "magnetic_order": "ferromagnetic", "kind_of_order_is_decided_in_this_method": false, "net_moment_μB_per_formula_unit": 2.96, "dimensions_of_bonding": 3, "is_polar": false, "nearest_neighbours_Å": {"Cd–As": 2.63, "As–As": 2.66, "Ce–As": 3.05}, "neighbours": {"Ce1, Ce2, Ce3, Ce4, Ce5 and Ce6": "8 As at 3.05 to 3.17 Å and 2 Cd at 3.52 to 3.67 Å", "Cd1, Cd2, Cd3 and Cd4": "4 As at 2.63 to 2.90 Å, 3 Cd at 3.24 to 3.60 Å and 3 Ce at 3.52 to 3.67 Å [CdAs₄ tetrahedron, uneven bonds, angles 95 to 124°]", "As1, As4, As9 and As12": "3 Cd at 2.72 to 2.90 Å and 4 Ce at 3.13 to 3.17 Å", "As2, As3, As6, As7, As10 and As11": "4 As (2 at 2.66 to 2.69 and 2 at 3.09 to 3.11 Å, the nearest two 90° apart) and 4 Ce at 3.06 to 3.08 Å", "As5 and As8": "2 Cd at 2.63 to 2.65 Å (85 to 86° apart) and 4 Ce at 3.05 to 3.08 Å"}, "lowest_mixture_of_other_formulas": [{"formula": "CeAs", "space_group": "Fm-3m", "share_of_atoms": 0.5, "formation_energy_eV_per_atom": -1.752, "structure_is_from": "the Materials Project"}, {"formula": "CdAs2", "space_group": "I4_122", "share_of_atoms": 0.341, "formation_energy_eV_per_atom": -0.149, "structure_is_from": "the Materials Project"}, {"formula": "CeCd3As3", "space_group": "Ama2", "share_of_atoms": 0.159, "formation_energy_eV_per_atom": -0.658, "structure_is_from": "the Materials Project"}], "energy_above_that_mixture_meV_per_atom": 16}, "measured": ["The calculation began from the structure of COD 4003945 (Piva et al., Chemistry of Materials, 2021, doi:10.1021/acs.chemmater.1c00797).", "The measured magnetic order is antiferromagnetic, by magnetic susceptibility, on a single crystal, at low temperature, for the crystal whose published structure has space group C2/m (Piva et al., arXiv:2203.10049, 2022).", "The measured Néel temperature is 4 K, by specific heat, on a single crystal, for the crystal whose published structure has space group C2/m (Piva et al., arXiv:2203.10049, 2022).", "The measured effective moment of the f ion is 2.6 μB, fitted above 150 K, from a Curie–Weiss fit, on a single crystal, for the crystal whose published structure has space group C2/m (Piva et al., arXiv:2203.10049, 2022).", "A real order can be non-collinear, or repeat over a longer distance than any of the few arrangements that are calculated.", "Measured on Ce3Cd2As6 (C2/m): volume 23.97 Å³/atom (293 K, diffraction)."], "notes_on_the_results": {"notes": ["DFT reaches this structure both by itself and after a learned potential has taken the relaxation's first steps. No distortion of lower symmetry was looked for, except any that an order of spins or orbitals brings, so the crystal may be unstable against one.", "Its formula gives only the ratio of its atoms. Judged by their distances, some form As2 and As4 groups.", "The crystal's relaxation began in space group C2/m with 22 atoms in the primitive cell, and didn't keep that symmetry.", "Through their 8 As, Ce1, Ce2, Ce5 and Ce6 each share faces with 5 Ce, edges with 3 Cd, and corners with 8 Ce and 4 Cd. Through their 8 As, Ce3 and Ce4 each share faces with 5 Ce, edges with 2 Cd, and corners with 8 Ce and 8 Cd. Through its 4 As, each Cd shares edges with 4 Ce and 2 Cd, and corners with 8 Ce and 3 Cd (Cd–As–Cd 85 to 98°).", "Another structure of this formula, a measured one (COD 4003945) in space group C2/m, lies 6 meV per atom above the crystal.", "The magnetic order is undecided, since the lowest states are too close to rank with confidence."]}, "run_times": {"relaxation_and_ground_state": ["The learned potential PET-MAD, first guess at the structure, which DFT may not use (22 atoms): 11 s on 4 vCPUs (AMD EPYC).", "r²SCAN single point, with its SCF unconverged (22 atoms, 20 k-points, spin-polarised): 8.0 min on 4 vCPUs (AMD EPYC).", "r²SCAN single point, with its SCF unconverged, 3 runs (spin-polarised): from 8.4 min (44 atoms, 40 k-points, light settings) to 10 min (22 atoms, 192 k-points) on 16 vCPUs (AMD EPYC), summing to 27 min.", "r²SCAN single point, 26 runs (spin-polarised): from 2.3 min to 31 min (both of those: 22 atoms, 81 k-points, light settings) on 16 vCPUs, summing to 3.9 h.", "r²SCAN single point, 5 runs (spin-polarised): from 4.6 min to 43 min (both of those: 44 atoms, 40 k-points, light settings) on 32 vCPUs, summing to 2.1 h.", "r²SCAN relaxation, 3 runs (22 atoms, spin-polarised): from 20 min (192 k-points, 5 steps) to 40 min (40 k-points, 6 steps) on 16 vCPUs, summing to 82 min.", "r²SCAN relaxation, 2 runs (22 atoms, 81 k-points, spin-polarised): 48 min (9 steps) and 49 min (4 steps) on 32 vCPUs.", "r²SCAN relaxation, with its SCF unconverged, 3 runs (22 atoms, spin-polarised): from 3.7 min (40 k-points) to 12 min (81 k-points) on 16 vCPUs, summing to 26 min.", "r²SCAN single point, 28 runs: from 8 s (22 atoms, 81 k-points, light settings) to 11 min (44 atoms, 96 k-points, spin-polarised) on 16 vCPUs, summing to 87 min.", "r²SCAN relaxation, 5 runs (44 atoms, spin-polarised): from 3.3 min (45 k-points, 4 steps) to 28 min (96 k-points, 7 steps) on 16 vCPUs (AMD EPYC), summing to 53 min.", "r²SCAN relaxation (44 atoms, 96 k-points, spin-polarised, 5 steps): 10 min on 32 vCPUs (AMD EPYC).", "r²SCAN single point with band energies (44 atoms, 96 k-points, bands at 154 k-points, spin-polarised): 11 min on 16 vCPUs (AMD EPYC).", "Together these used 263 vCPU-hours."]}}